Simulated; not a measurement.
{"formula": "Sr2(CN2)F2", "space_group": "P-3m1", "property": "Seebeck coefficient against doping and temperature", "of": {"carriers": "holes"}, "method": {"name": "Boltzmann equation at a constant relaxation time, on HSE06's bands with spin–orbit coupling, as our own script fitted them to its levels and r²SCAN's", "program": "The DFT code and BoltzTraP2 26.3.1", "known_error": "In our only tests with gaps over 1 eV in r²SCAN, on three oxides and TiCoSb, whose gaps reach 2.2 eV, it fell short of all 14 measured coefficients, typically by a third. Our checks add no k-points between the lines that a note describes, so a value can occasionally be off by several times what they show, above all where many bands cross near an edge, as in a supercell."}, "notes": ["Each mass is that of one parabolic band with as many holes and the same conductivity or Seebeck coefficient.", "The values without an axis are for grains of all orientations side by side.", "While one sign of carrier conducts, the coefficient depends on how the relaxation time changes with energy, and not on its length. The second set of values has scattering in proportion to the density of states, which in doped crystals missed measurements by more, nearly always falling short, and sometimes had the wrong sign.", "Doping only moves the Fermi level in the static crystal's bands, which is crude at 10²¹ per cm³. Phonon drag and polarons are left out, and whether the crystal can be so doped or so heated isn't calculated.", "The remaining notes are on the crystal's structure and ground state.", "The gap in r²SCAN is typically 20 to 30% too narrow, by our tests."], "caution": "Some of these results are doubtful; see the notes after them.", "values": {"net_doping_per_cm3": [1e+18, 1e+19, 1e+20, 1e+21], "seebeck_coefficient_microvolt_per_K": {"300 K": [858, 660, 462, 265], "600 K": [895, 697, 498, 298], "900 K": [905, 707, 508, 308]}, "seebeck_coefficient_with_scattering_by_density_of_states_microvolt_per_K": {"300 K": [835, 637, 440, 259], "600 K": [922, 724, 526, 328], "900 K": [929, 730, 532, 332]}, "seebeck_coefficient_by_axis_microvolt_per_K": {"a": {"300 K": [863, 664, 466, 270], "600 K": [895, 696, 498, 298], "900 K": [902, 703, 505, 304]}, "c": {"300 K": [805, 606, 408, 212], "600 K": [903, 704, 506, 311], "900 K": [949, 751, 552, 356]}}, "conductivity_over_relaxation_time_1e18_per_ohm_m_s": {"300 K": [0.0017, 0.017, 0.17, 1.7], "600 K": [0.0014, 0.014, 0.14, 1.4], "900 K": [0.0013, 0.013, 0.12, 1.2]}, "conductivity_over_relaxation_time_by_axis_1e18_per_ohm_m_s": {"a": {"300 K": [0.0023, 0.023, 0.23, 2.3], "600 K": [0.002, 0.02, 0.2, 2.0], "900 K": [0.0017, 0.017, 0.17, 1.7]}, "c": {"300 K": [0.00042, 0.0042, 0.042, 0.38], "600 K": [0.00028, 0.0028, 0.028, 0.27], "900 K": [0.00028, 0.0028, 0.028, 0.28]}}, "fermi_level_below_the_valence_band_top_eV": {"300 K": [-0.19, -0.13, -0.07, -0.01], "600 K": [-0.44, -0.32, -0.2, -0.08], "900 K": [-0.69, -0.51, -0.33, -0.15]}, "conductivity_mass_in_electron_masses": {"300 K": [17, 17, 17, 17], "600 K": [20, 20, 20, 20], "900 K": [23, 23, 23, 23]}, "seebeck_mass_in_electron_masses": {"300 K": [17, 17, 17, 17], "600 K": [11, 11, 11, 11], "900 K": [8.1, 8.1, 8.1, 7.8]}, "highest_power_factor_over_relaxation_time_1e10_W_per_m_K2_s": {"300 K": 12, "600 K": 13, "900 K": 12}, "doping_at_that_power_factor_per_cm3": {"300 K": 1e+21, "600 K": 1e+21, "900 K": 1e+21}, "seebeck_coefficient_at_that_power_factor_microvolt_per_K": {"300 K": 265, "600 K": 298, "900 K": 308}, "gap_of_these_bands_eV": 4.99}, "structure": {"cell": {"a": 4.032, "c": 8.355}, "sites": [["Sr", "2d", "1/3", "2/3", 0.2963], ["C", "1a", 0, 0, 0], ["N", "2c", 0, 0, 0.1472], ["F", "2d", "1/3", "2/3", 0.5962]], "relaxed_in": "r²SCAN", "starting_structure": "a calculated one, made by putting other elements into a structure from the Materials Project or the Crystallography Open Database and relaxing it with the learned potential PET-OMat"}, "ground_state": {"method": "r²SCAN", "program": "dft", "energy_above_hull_meV_per_atom": 7, "magnetic_order": "none"}, "notes_on_the_results": {"notes": ["The holes are so heavy that they may hop rather than move in bands, which the calculation assumes.", "The bands are r²SCAN's, corrected by a fit to HSE06's own levels at 57 k-points. Near the edges the fit misses a point that is left out of it by about 1 meV, on average.", "The bands have a gap of 4.99 eV, against a gap of 4.11 eV in r²SCAN with spin–orbit coupling.", "Within 0.3 eV of their top, the valence bands have maxima at Γ (one valley) and at Γ (one valley, 0.02 eV lower).", "The sums count the calculated bands' states within 1.2 eV of the band edges, with BoltzTraP2's limit on the Fermi function's argument (fd._FD_XMAX) set to 60. For the second set, our script finds the mean squared velocity at each energy in bins of 0.005 meV, on up to eight randomly shifted k-meshes.", "BoltzTraP2 interpolated the bands from 266 k-points that symmetry leaves distinct, and misses further points near the edges by about 1 meV. The crystal's lattice planes lie up to 8.4 Å apart, so each k-point near a band edge was put on a line of 20 across the zone, at right angles to those planes. As a check, the sums were repeated with lines of half as many, and with a Fourier series that is smoother from one line to the next, each time with other random shifts. That changes the given tables of Seebeck coefficients and conductivities by 1% or less, with a coefficient's size taken as at least 86 μV/K and at most 500.", "The highest power factor is sought among the dopings of 10¹⁷ to 10²¹ per cm³ that give the coefficient the carriers' own sign, and leave the Fermi level within 0.5 eV of the gap. At 300, 600 and 900 K it is still rising at one of those limits."]}, "run_times": {"this_property": ["r²SCAN+SOC single point with band energies, 2 runs (7 atoms, 108 k-points): 8 s (bands at 50 k-points) and 8 s (bands at 29 k-points) on 16 vCPUs (AMD EPYC).", "r²SCAN+SOC single point with band energies, 2 runs (7 atoms, 108 k-points): 8 s (bands at 12 k-points) and 8 s (bands at 10 k-points) on 4 vCPUs (AMD EPYC).", "Gaussian-process model of a hybrid's correction to the bands, 3 runs: 1 s each on 4 vCPUs (Intel Xeon), summing to 3 s.", "HSE06+SOC single point with band energies, 2 runs (7 atoms, 75 k-points, light settings): 50 s (bands at 20 k-points) and 58 s (bands at 25 k-points) on 16 vCPUs (AMD EPYC).", "r²SCAN+SOC single point with band energies (7 atoms, 108 k-points, bands at 203 k-points): 29 s on 16 vCPUs (Intel Xeon).", "BoltzTraP2, band interpolation and Boltzmann transport, 3 runs (7 atoms, 3 bands): from 17 s (136 irreducible k-points) to 21 s (266 irreducible k-points) on 4 vCPUs (Intel Xeon), summing to 58 s.", "BoltzTraP2, band interpolation and search for valleys (7 atoms, 3 bands, 69 irreducible k-points): 3 s on 4 vCPUs (Intel Xeon).", "Together these used 46 vCPU-minutes."]}}